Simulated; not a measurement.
{"formula": "Co12Ni17", "space_group": "I-43m", "property": "magnetocrystalline anisotropy and orbital moments", "method": {"name": "r²SCAN with spin–orbit coupling, by second variation with a local stand-in for r²SCAN's exchange–correlation kernel in the spins' response", "program": "dft", "known_error": "We haven't tested its orbital moments against measurements."}, "notes": ["Orbital moments are means over a site's atoms, within atomic spheres, in second variation, and positive where parallel to the atom's spin.", "The finest k-mesh has 125 points, with 173 empty bands and a smearing of 0.1 eV.", "An element's sites are numbered as they come in the structure.", "The remaining notes are on the crystal's structure and ground state.", "r²SCAN puts the magnetic metals Cr, Fe and Co too low in energy beside many of their compounds, so one that has been made can seem unstable, most of all where that element is among its competing phases.", "r²SCAN can give a metal moments that are too large, or that the real one lacks, and can choose the wrong order."], "structure": {"cell": {"a": 8.555}, "sites": [["Co", "24g", 0.0917, 0.0917, 0.7189], ["Ni", "2a", 0, 0, 0], ["Ni", "8c", 0.1756, 0.1756, 0.1756], ["Ni", "24g", 0.1421, 0.1421, 0.46]], "relaxed_in": "r²SCAN", "starting_structure": "a calculated one from the Open Quantum Materials Database"}, "values": {"anisotropy_constant_MJ_per_m3": null, "spin_magnetisation_T": 1.3, "orbital_moments_μB": {"spins along a": {"Co": 0.062, "Ni1": 0.054, "Ni2": 0.049, "Ni3": 0.049}}}, "ground_state": {"method": "r²SCAN", "program": "dft", "energy_above_hull_meV_per_atom": 82, "magnetic_order": "ferromagnetic"}, "notes_on_the_results": {"notes": ["Spin–orbit coupling is added to the collinear state by second variation. In r²SCAN the spin moments within atomic spheres are Co 2.02, Ni1 0.72, Ni2 0.69, Ni3 0.80 μB.", "The crystal and its order are cubic, so to second order in the coupling no direction is favoured. The fourth-order constant that is left isn't calculated. In a metal it is usually some hundredths of a MJ/m³, but can be much more where an atom has a large orbital moment."]}, "run_times": {"this_property": ["r²SCAN single point with force-theorem magnetic anisotropy (29 atoms, 5×5×5 k-mesh, spin-polarised): 4.1 min on 16 vCPUs (Intel Xeon)."]}}